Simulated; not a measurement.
{"formula": "Sc2TeS2", "space_group": "Immm", "property": "point defect", "of": {"defect": "Cl on S's site"}, "method": {"name": "r²SCAN+rVV10 supercell at one k-point, searched from several starting structures in PBEsol, corrected for its size, and set against HSE06's band edges", "program": "VASP 6.6.1, with our DFT code for the band edges and the permittivity, and pydefect 0.10.1 for the correction"}, "notes": ["Charges from +1 to −1 were calculated, in a supercell of 50 atoms whose images lie 10.9 Å apart. There, at one mean-value k-point, away from Γ, VASP relaxed ten defect structures with PBEsol, and then, with r²SCAN+rVV10, the best at each charge that the defect held. A relaxation stops, often at its first step in the second functional, once it is predicted to gain under 4 meV more in the first or 8 meV in the second, and that gain is counted. One that runs out of steps may have up to 50 meV left. The size correction (after Kumagai and Oba) uses a static permittivity of 17 to 24 by axis.", "Only the nearest neighbours are listed, so longer bonds may be left out.", "The remaining notes are on the crystal's structure and ground state.", "Without spin–orbit coupling, a narrow gap in r²SCAN+rVV10 of a compound of Sb, Te, Hg or Tl can be too wide as well as too narrow."], "caution": "Some of these results are doubtful; see the notes after them.", "structure": {"cell": {"a": 3.9, "b": 5.079, "c": 12.531}, "sites": [["Sc", "4i", 0, 0, 0.1707], ["Te", "2b", 0, 0.5, 0.5], ["S", "4j", 0.5, 0, 0.3044]], "relaxed_in": "r²SCAN+rVV10", "starting_structure": "a calculated one, made by putting other elements into a structure from the Materials Project or the Crystallography Open Database and relaxing it with the learned potential PET-OMat"}, "values": {"host_band_gap_eV": 1.53, "stable_charges": [1, 0], "further_charges_may_be_stable": true, "transition_levels": [{"charges": "+1/0", "above_valence_band_eV": 1.5, "below_conduction_band_eV": 0.03, "kind": "shallow donor"}], "formation_energy_with_fermi_level_at_valence_band_top_eV": {"+1": -0.55, "0": 0.95}, "formation_energy_with_fermi_level_in_mid_gap_eV": 0.22, "growth_for_these_energies": {"favours_the_defect": "most", "chemical_potentials_from_elements_at_0_K_eV": {"Cl": -2.42, "S": -1.83}, "in_equilibrium_with": ["the phases into which the crystal would decompose, in its place", "solid Sc₂S₃ from the Materials Project", "solid Sc₃S₄ (structure by analogy)", "solid ScSCl from OQMD"]}}, "ground_state": {"method": "r²SCAN+rVV10", "program": "our DFT code", "energy_above_hull_meV_per_atom": 25, "magnetic_order": "none"}, "notes_on_the_results": {"notes": ["Aligned by the mean electrostatic potential, HSE06's valence-band top lies 0.19 eV below r²SCAN+rVV10's, and its conduction-band bottom 0.28 eV above r²SCAN+rVV10's, whose gap is 1.05 eV with the supercell's settings. These values leave out spin–orbit coupling, which narrows the ground state's gap by 0.08 eV. Unless it is said below, a deep level stays put while those edges move, so its depth changes by that edge's shift.", "The level (+1/0) is shallow: no deeper state of its electron was found by a search that began in PBEsol, and a hydrogen-like model with a calculated band mass of 0.64 free-electron masses binds it by roughly 0.025 eV.", "At a charge of +1, it has 4 Sc at 2.69 to 2.72 Å, where S had 4 Sc at 2.57 Å.", "These energies put the crystal 25 meV per atom above its competing phases of other formulas, which is within the functional's error, so it is taken as level with them, which narrows the chemical potentials' range or fixes them.", "At a charge of −1 the extra electrons spread widely from each of the search's usual starting structures that settled in PBEsol, whose conduction band lies too low. So four distorted starting structures were relaxed again at a k-point where that band lies 0.17 eV higher. None gave a settled structure with those electrons localised in the gap. A DX centre isn't ruled out.", "Cl₂ is taken as no richer than at 1000 K and 1 bar, and all else is at 0 K. With the Fermi level less than 0.55 eV above the valence-band top its energy is below zero, so it would form until it had pushed the Fermi level back."], "on_the_method": {"known_error": "Twenty donors' levels were 0.15 eV from measured ones on average, but the seven deeper than 0.1 eV were 0.4 off and the worst 1.4; formation energies were 0.5 eV off for Schottky and Frenkel pairs, nearly all in halides, and a like calculation of neutral oxygen vacancies was 0.8 eV off."}}, "run_times": {"this_property": ["Our DFT code, r²SCAN single point, 2 runs (5 atoms): 5 s (72 k-points) and 12 s (320 k-points) on 4 vCPUs (AMD EPYC).", "Our DFT code, r²SCAN single point with band energies, 3 runs (5 atoms, 72 k-points): from 7 s (bands at 12 k-points) to 46 s (bands at 109 k-points) on 4 vCPUs, summing to 61 s.", "Our DFT code, HSE06 single point with band energies (5 atoms, 144 k-points, bands at 6 k-points): 1.8 min on 16 vCPUs (Intel Xeon).", "Our DFT code, r²SCAN single point with band energies (5 atoms, 243 k-points, bands at 4 k-points): 4 s on 4 vCPUs (AMD EPYC 9R45).", "Our DFT code, r²SCAN DFPT Γ-point phonons, permittivity and Born charges with their ground state (5 atoms, 144 k-points, 576-point k-mesh for the density and further k-points of its own for the field's response): 1.9 min on 4 vCPUs (Intel Xeon Platinum 8375C).", "pydefect, finite-size charge corrections, 9 runs: 2 to 3 s each on 4 vCPUs (AMD EPYC), summing to 19 s.", "Its runs, timed or not, include those on the perfect crystal, and any on an element, but not those behind its hull of competing phases."]}}